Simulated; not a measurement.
{"formula": "Rh4Zn2GaGe", "space_group": "P4/mmm", "property": "core-level shift in X-ray photoemission", "of": {"line": "Rh 3d", "reference": "rhodium, in space group 225"}, "method": {"name": "r²SCAN without spin–orbit coupling, with a core electron lifted to the Fermi level on one atom in a supercell of 32 atoms, and the valence electrons relaxed (ΔSCF). Our own script subtracts the reference crystal's result", "program": "VASP 6.6.1", "known_error": "In our tests on 43 lines of metals it missed the measured shifts by 0.3 eV on average, and Pd's and Pt's in intermetallics were about 0.6 too high."}, "notes": ["A positive shift is a higher binding energy than the reference's. The initial-state part is from the level's depth in the ground state, and the screening part is positive where the hole is screened less well than in the reference. Satellites, vibrations and surfaces are left out.", "The level's depth is from the crystal's own cell, and the screening part from two runs of the supercell with the same settings, with the hole and without. There the hole's atom is a species of its own, and the others may have softer PAW files.", "The reference was calculated at its measured structure."], "structure": {"cell": {"a": 4.228, "c": 5.976}, "sites": [["Rh", "4i", 0, 0.5, 0.2466], ["Zn", "1a", 0, 0, 0], ["Zn", "1d", 0.5, 0.5, 0.5], ["Ga", "1b", 0, 0, 0.5], ["Ge", "1c", 0.5, 0.5, 0]], "relaxed_in": "r²SCAN", "starting_structure": "a calculated one from the Open Quantum Materials Database"}, "values": {"binding_energy_from_the_fermi_level_eV": 307.13, "binding_energy_shift_eV": -0.07, "initial_state_part_eV": -0.43, "screening_part_eV": 0.36, "counted_from": "the Fermi level", "reference_counted_from": "the Fermi level"}, "ground_state": {"method": "r²SCAN", "program": "our DFT code", "energy_above_hull_meV_per_atom": 1, "magnetic_order": "none"}, "run_times": {"this_property": ["VASP, r²SCAN ground state with its core levels, 2 runs: 19 s (1 atom, 25×25×25 k-mesh) and 2.4 min (8 atoms, 810 k-points) on 16 vCPUs (AMD EPYC).", "VASP, r²SCAN ΔSCF core-level binding energy from a ground state and a core-hole run, 2 runs: 7.0 min (27 atoms, 4×4×4 k-mesh) and 9.6 min (32 atoms, 75 k-points) on 16 vCPUs (AMD EPYC).", "Together these used 5.1 vCPU-hours.", "Its runs, timed or not, include those on its reference."]}}